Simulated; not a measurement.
{"formula": "Y6CoSn2", "space_group": "Imm2", "property": "plasma frequency and Fermi velocity", "method": {"name": "r²SCAN", "program": "The DFT code and BoltzTraP2 26.3.1", "known_error": "In our tests on 28 metals, its plasma frequencies missed the measured ones by 13% in the median and were mostly too high, most of all in the magnets Fe and FeSn, at 1.7 and 2.6 times the measured."}, "notes": ["BoltzTraP2 interpolated the bands from 520 irreducible k-points. The sums over the Fermi surface are at 300 K, without spin–orbit coupling. The plasma frequency is Drude's, unscreened. All electrons are taken to have one mean free path λ, which isn't calculated. Correlations that make electrons heavier are left out.", "These are the figures of the magnetic order that is given, and can change much with that order.", "The remaining notes are on the crystal's structure and ground state.", "r²SCAN puts the magnetic metals Cr, Fe and Co too low in energy beside many of their compounds, so one that has been made can seem unstable, most of all where that element is among its competing phases.", "r²SCAN can give a metal moments that are too large, or that the real one lacks, and can choose the wrong order."], "caution": "The crystal's structure or ground state is in some doubt; see the notes after the results.", "structure": {"cell": {"a": 8.45, "b": 14.17, "c": 8.281}, "sites": [["Y", "2a", 0, 0, 0], ["Y", "2b", 0, 0.5, 0.4481], ["Y", "4c", 0.2346, 0, 0.6258], ["Y", "4d", 0, 0.2003, 0.5607], ["Y", "4d", 0, 0.2992, 0.0984], ["Y", "8e", 0.227, 0.3812, 0.7579], ["Co", "2a", 0, 0, 0.3662], ["Co", "2b", 0, 0.5, 0.9402], ["Sn", "8e", 0.2407, 0.1679, 0.8804]], "relaxed_in": "r²SCAN", "starting_structure": "a calculated one from the Alexandria database"}, "values": {"plasma_frequency_eV": 1.1, "rms_fermi_velocity_1e5_m_per_s": 1.9, "resistivity_times_mean_free_path_1e-16_ohm_m2": 93.5, "lowest_plasma_frequency_eV": 0.7, "highest_plasma_frequency_eV": 1.58, "resistivity_times_mean_free_path_along_best_axis_1e-16_ohm_m2": 57.5, "resistivity_times_mean_free_path_along_worst_axis_1e-16_ohm_m2": 149, "spin_polarisation_of_current_percent": -14}, "ground_state": {"method": "r²SCAN", "program": "dft", "energy_above_hull_meV_per_atom": 52, "magnetic_order": "ferrimagnetic"}, "notes_on_the_results": {"notes": ["The plasma frequency is 1.58 eV along a, 0.78 along b and 0.70 along c, with a root mean square of 1.10.", "The resistivity times λ is 57.5 × 10⁻¹⁶ Ω m² along a, 126 along b and 149 along c, with a harmonic mean of 93.5.", "The mean plasma frequency is 0.72 eV for the majority spin and 0.83 eV for the minority spin, which add in squares. In these sums the two spins have 0.30 and 0.05 states per eV and atom, with root-mean-square velocities of 1.35 and 3.67 × 10⁵ m/s. With one relaxation time, the current's spin polarisation is 14%, in favour of the minority spin.", "The remaining notes are on the crystal's structure and ground state.", "The crystal's relaxation began in space group P-62m with 9 atoms in the primitive cell, and didn't keep that symmetry.", "A non-collinear magnetic order, of which none was calculated, is likely to be lower.", "Against the structure on which the magnetic orders were first compared, the lowest one's relaxation shifts atoms by up to 0.48 Å."]}, "run_times": {"this_property": ["r²SCAN single point with band energies, 7 runs (18 atoms, 216 k-points, spin-polarised): from 85 s (bands at 33 k-points) to 5.8 min (bands at 520 k-points) on 16 vCPUs (AMD EPYC), summing to 27 min.", "BoltzTraP2, band interpolation and Boltzmann transport, 4 runs (18 atoms): from 4 s (18 bands, 33 irreducible k-points) to 7 s (19 bands, 520 irreducible k-points) on 4 vCPUs, summing to 19 s.", "Together these used 7.1 vCPU-hours."]}}